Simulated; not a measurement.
{"formula": "ZnInGaO4", "space_group": "R3m", "property": "a dopant's or impurity's charge states, levels and formation energy", "of": {"defect": "Ag on In's site"}, "series": ["Guests on In's site in ZnInGaO4 (R3m)", "Ag on In's site in different crystals"], "results": {"r²SCAN": {"method": {"name": "r²SCAN supercell at one k-point, searched from several starting structures in PBEsol, corrected for its size, and set against HSE06's band edges, with the energies of the states that are stable or nearly so from a larger supercell of 175 atoms", "program": "VASP 6.6.1 for the supercells and the alignment of the band edges, and our DFT code for the host's permittivities, gap in HSE06 and competing phases, with our own scripts for the search, the relaxations and the size correction", "known_error": "As it's run here, against 33 measured levels of 4d and 5d metals on a site (21 in Si or Ge), this method was 0.18 eV off on average, or 14% of the gap (35% at worst), and mostly too high, where guessing mid-gap is 26% off. Any that it didn't find in the gap (5) count as at its edge. That passed our mark. The tests of the method as it's run here weren't blind: the calculation, and our rules for which values count, were refined after results on those cases had been seen, though nothing was fitted to them. Formation energies were checked only for 8 interstitial 3d metals in Si, and were 0.43 eV (16%) from measured ones on average, and mostly too low.", "formation_energies": "They are VASP's, all raised by 0.04 eV, which is our DFT code's difference from it on single points at a charge of 0, each with its own elements. That is because VASP's PAW files here are lighter."}, "values": {"host_band_gap_in_HSE06_eV": 3.03, "stable_charges": [2, 1, 0, -1, -2], "transition_levels": [{"charges": "+2/+1", "above_valence_band_eV": 0.58, "below_conduction_band_eV": 2.44}, {"charges": "+1/0", "above_valence_band_eV": 1.07, "below_conduction_band_eV": 1.95}, {"charges": "0/-1", "above_valence_band_eV": 2.11, "below_conduction_band_eV": 0.92}, {"charges": "-1/-2", "above_valence_band_eV": 2.93, "below_conduction_band_eV": 0.1}], "formation_energy_with_fermi_level_at_valence_band_top_eV": {"+2": 0.46, "+1": 1.05, "0": 2.12, "-1": 4.23, "-2": 7.16}, "formation_energy_with_fermi_level_in_mid_gap_eV": 2.12, "growth_for_these_energies": {"favours_the_defect": "most", "chemical_potentials_from_elements_at_0_K_eV": {"Ag": 0.0, "In": -2.98}, "in_equilibrium_with": ["the phases into which the crystal would decompose, in its place", "elemental Ag", "O₂ gas at 1000 K and 1 bar", "solid In₂O₃ from the Materials Project"]}, "unpaired_electrons": {"+2": 0, "+1": 1, "0": 2, "-1": 1, "-2": 0}, "capture_of_a_carrier": {"charge_before": 1, "captures": "electron", "zero_phonon_line_eV": 1.95, "relaxation_energy_eV": 0.82, "mean_phonon_energy_meV": 59, "huang_rhys_factor": 13.9, "classical_barrier_to_nonradiative_capture_eV": 0.39, "emission_peak_if_radiative_eV": 1.13, "emission_width_at_300_K_eV": 0.58}}, "bader_charges": {"method": "Bader's partition of r²SCAN's density in our DFT code, on VASP's structures and spins, in units of e. They are usually much smaller than formal charges.", "by_the_cell's_charge": {"+2": {"guest": 1.51, "atom_that_it_replaces": 1.96, "nearest_neighbours": [{"element": "O", "count": 6, "mean_charge": -1.07, "in_the_perfect_crystal": -1.31}]}, "+1": {"guest": 1.37, "atom_that_it_replaces": 1.96, "nearest_neighbours": [{"element": "O", "count": 6, "mean_charge": -1.13, "in_the_perfect_crystal": -1.31}]}, "0": {"guest": 1.21, "atom_that_it_replaces": 1.96, "nearest_neighbours": [{"element": "O", "count": 6, "mean_charge": -1.19, "in_the_perfect_crystal": -1.31}]}, "−1": {"guest": 0.98, "atom_that_it_replaces": 1.96, "nearest_neighbours": [{"element": "O", "count": 6, "mean_charge": -1.26, "in_the_perfect_crystal": -1.31}]}, "−2": {"guest": 0.6, "atom_that_it_replaces": 1.96, "nearest_neighbours": [{"element": "O", "count": 6, "mean_charge": -1.3, "in_the_perfect_crystal": -1.31}]}}}, "second_code": {"method": "Our DFT code repeated the stable states in r²SCAN as single points on VASP's structures and spins, with its own PAW files and its own energies of the elements. It then searched each for a lower electronic state, with the spin free and the atoms held. The structures, the band edges, any change in a larger supercell and any hydrogen-like estimate are taken from the first calculation, so those aren't checked.", "levels_above_valence_band": {"(+2/+1)": {"VASP_eV": 0.58, "dft_eV": 0.62, "difference_as_percent_of_the_gap": 1.2}, "(+1/0)": {"VASP_eV": 1.07, "dft_eV": 1.09, "difference_as_percent_of_the_gap": 0.7}, "(0/−1)": {"VASP_eV": 2.11, "dft_eV": 2.11, "difference_as_percent_of_the_gap": -0.1}, "(−1/−2)": {"VASP_eV": 2.93, "dft_eV": 2.9, "difference_as_percent_of_the_gap": -0.8}}, "formation_energy_from_the_elements_in_mid_gap": {"VASP_eV": 5.07, "dft_eV": 5.1, "difference_as_percent": 0.7}, "search_by_charge": {"+2": "It found no state more than 0.05 eV lower.", "+1": "It found no state more than 0.05 eV lower.", "0": "It found no state more than 0.05 eV lower.", "−1": "It found no state more than 0.05 eV lower.", "−2": "It found no state more than 0.05 eV lower."}}, "g0w0": {"method": "Our DFT code ran G₀W₀ from r²SCAN, without spin–orbit coupling, on the host's own cell, with a k-mesh of 9×9×3, and on the defect's closed shells, with the supercell's 63 sites and one k-point. A closed shell's quasiparticle gives the level with the atoms held, and our own code corrects that for the cell's size, taking its charge as a point. VASP's energy of the relaxation that follows is added where an electron leaves, and subtracted where one arrives. A level that takes several electrons at once is the mean of its steps. These levels weren't converged in the cell's size or checked against measurements, and a d or f level can depend strongly on the functional from which G₀W₀ starts.", "host's_gap_eV": 3.63, "levels": {"(+2/+1)": {"r²SCAN's_level_as_percent_of_HSE06's_gap": 19, "no_value_in_G₀W₀": "A run gave no result."}, "(−1/−2)": {"r²SCAN's_level_as_percent_of_HSE06's_gap": 97, "doubt": "Our DFT code warned of this quasiparticle, or it mixes several of r²SCAN's orbitals.", "G₀W₀'s_level_above_its_valence_band_eV": 3.08, "as_percent_of_its_gap": 85, "steps": [{"from_charge": -2, "to_charge": -1, "G₀W₀'s_level_with_the_atoms_held_eV": 2.11, "r²SCAN's_relaxation_energy_eV": 1.01, "change_in_a_larger_supercell_eV": -0.04}]}}}}, "HSE06": {"method": {"name": "HSE06 supercell at one k-point, with the atoms relaxed from where r²SCAN left them after a search in PBEsol, and also from where the other hybrid did, and corrected for its size, with r²SCAN's changes of energy in a larger supercell of 175 atoms", "program": "Our DFT code, after the semilocal runs in VASP 6.6.1, with our own scripts for the search, the relaxations and the size correction", "known_error": "As it's run here, against 33 measured levels of 4d and 5d metals on a site (21 in Si or Ge), this method was 0.12 eV off on average, or 10% of the gap (32% at worst), and mostly too high, where guessing mid-gap is 26% off. Any that it didn't find in the gap (6) count as at its edge. That passed our mark. The tests of the method as it's run here weren't blind: the calculation, and our rules for which values count, were refined after results on those cases had been seen, though nothing was fitted to them."}, "values": {"host_band_gap_eV": 3.06, "stable_charges": [2, 1, 0, -1, -2], "transition_levels": [{"charges": "+2/+1", "above_valence_band_eV": 0.3, "below_conduction_band_eV": 2.75}, {"charges": "+1/0", "above_valence_band_eV": 0.8, "below_conduction_band_eV": 2.26}, {"charges": "0/-1", "above_valence_band_eV": 1.81, "below_conduction_band_eV": 1.24}, {"charges": "-1/-2", "above_valence_band_eV": 2.73, "below_conduction_band_eV": 0.33}], "capture_of_a_carrier": {"charge_before": -1, "captures": "hole", "zero_phonon_line_eV": 1.81, "relaxation_energy_eV": 0.91, "mean_phonon_energy_meV": 42, "huang_rhys_factor": 21.4, "classical_barrier_to_nonradiative_capture_eV": 0.23, "emission_peak_if_radiative_eV": 0.91, "emission_width_at_300_K_eV": 0.56}}}, "DD-RSH-CAM": {"method": {"name": "DD-RSH-CAM supercell at one k-point, with the atoms relaxed from where r²SCAN left them after a search in PBEsol, and also from where the other hybrid did, and corrected for its size, with r²SCAN's changes of energy in a larger supercell of 175 atoms", "program": "Our DFT code, after the semilocal runs in VASP 6.6.1, with our own scripts for the search, the relaxations and the size correction", "known_error": "As it's run here, against 31 measured levels of 4d and 5d metals on a site (21 in Si or Ge), this method was 0.17 eV off on average, or 13% of the gap (32% at worst), and mostly too high, where guessing mid-gap is 25% off. Any that it didn't find in the gap (6) count as at its edge. That passed our mark. It gave no value for 2 more. The tests of the method as it's run here weren't blind: the calculation, and our rules for which values count, were refined after results on those cases had been seen, though nothing was fitted to them."}, "values": {"host_band_gap_eV": 4.49, "stable_charges": [2, 1, 0, -1, -2], "transition_levels": [{"charges": "+2/+1", "above_valence_band_eV": 1.43, "below_conduction_band_eV": 3.06}, {"charges": "+1/0", "above_valence_band_eV": 1.62, "below_conduction_band_eV": 2.87}, {"charges": "0/-1", "above_valence_band_eV": 2.65, "below_conduction_band_eV": 1.84}, {"charges": "-1/-2", "above_valence_band_eV": 3.6, "below_conduction_band_eV": 0.88}]}}}, "formation_energy_from_the_elements_in_mid_gap": {"about": "The guest comes from its element at 0 K, and any atom that it replaces returns to its own, so no compound limits their chemical potentials. The Fermi level is in the middle of HSE06's gap, and each method has its own lowest charge there. The elements have r²SCAN's structures and magnetic orders in each method, but for weak moments and moves worth under 0.05 eV, and any change that r²SCAN found in a larger supercell is added in each. Unless it's noted otherwise, the r²SCAN and rev-vdW-DF2 values are VASP's, shifted by our DFT code's difference from it on single points in r²SCAN. The HSE06 value comes from the same code and supercells as its levels, with no dispersion forces. The rev-vdW-DF2 value comes from single points in VASP on r²SCAN's structures and spins, at each charge within 0.5 eV of the lowest in r²SCAN. HSE06's and rev-vdW-DF2's formation energies haven't been checked against measurements.", "r²SCAN": {"program": "VASP, shifted towards our DFT code", "charge": 0, "energy_eV": 5.1}, "HSE06": {"program": "our DFT code", "charge": 0, "energy_eV": 5.45, "by_charge_with_fermi_level_at_valence_band_top_eV": {"+2": 4.35, "+1": 4.66, "0": 5.45, "−1": 7.27, "−2": 9.99}}, "rev-vdW-DF2": {"program": "VASP, shifted towards our DFT code", "charge": 0, "energy_eV": 4.71}, "agreement": {"on_the_sign": "they agree", "spread_eV": 0.74, "spread_as_percent_of_the_mean_size": 15}}, "explaining_quantities": {"about": "These are for the first supercell, and the charges that came out stable, except those whose energy is only an estimate. Each functional relaxes from the last one's structure, and stops once it's predicted to gain under 8 meV more (16 in r²SCAN, after its first step), so distances may be a few hundredths of an Å off its own minimum, or still the last one's. One k-point can split bonds that should be equal, by as much as 6% for a soft centre in a narrow gap, and so a splitting of that size doesn't show a real distortion. A guest's move off its site may be false too. Orbitals are Kohn–Sham ones at the supercell's one k-point, which misses the band edges, and count from that functional's own valence-band top with no correction for the cell's charge, so they aren't transition levels. The nearest atoms needn't all be bonded.", "host_band_edges_on_r²SCAN's_structure_with_the_mean_potentials_aligned": {"r²SCAN": {"valence_band_top_eV": 0.0, "conduction_band_bottom_eV": 1.76}, "HSE06": {"valence_band_top_eV": -0.96, "conduction_band_bottom_eV": 2.07}}, "host_static_permittivity_in_r²SCAN_principal_values": [9.4, 9.4, 13.0], "r²SCAN": {"moments_and_shares": "within VASP's atomic spheres", "nearest_atoms_of_the_replaced_atom_Å": {"O": [2.18, 2.19, 2.19, 2.19, 2.19, 2.19]}, "by_charge": {"+2": {"nearest_atoms_Å": {"O": [2.05, 2.05, 2.06, 2.06, 2.06, 2.07]}, "guest_off_its_site_Å": 0.01, "largest_move_of_a_host_atom_Å": 0.15, "the_cell's_moment_μB": 0, "highest_filled_orbital": {"eV": -0.18, "percent_on_the_guest": 0}, "lowest_empty_orbital": {"eV": 0.32, "percent_on_the_guest": 33}}, "+1": {"nearest_atoms_Å": {"O": [2.07, 2.07, 2.08, 2.08, 2.23, 2.24]}, "guest_off_its_site_Å": 0.01, "largest_move_of_a_host_atom_Å": 0.12, "the_cell's_moment_μB": 1, "moment_on_the_guest_μB": 0.29, "highest_filled_orbital": {"eV": -0.1, "percent_on_the_guest": 23}, "lowest_empty_orbital": {"eV": 0.52, "percent_on_the_guest": 36}}, "0": {"nearest_atoms_Å": {"O": [2.2, 2.2, 2.2, 2.21, 2.21, 2.21]}, "guest_off_its_site_Å": 0.0, "largest_move_of_a_host_atom_Å": 0.04, "the_cell's_moment_μB": 2, "moment_on_the_guest_μB": 0.72, "highest_filled_orbital": {"eV": 0.08, "percent_on_the_guest": 30}, "lowest_empty_orbital": {"eV": 1.14, "percent_on_the_guest": 43}}, "-1": {"nearest_atoms_Å": {"O": [2.2, 2.21, 2.26, 2.27, 2.44, 2.45]}, "guest_off_its_site_Å": 0.03, "largest_move_of_a_host_atom_Å": 0.27, "the_cell's_moment_μB": 1, "moment_on_the_guest_μB": 0.46, "highest_filled_orbital": {"eV": 0.83, "percent_on_the_guest": 45}, "lowest_empty_orbital": {"eV": 1.53, "percent_on_the_guest": 52}}, "-2": {"nearest_atoms_Å": {"O": [2.39, 2.4, 2.4, 2.47, 2.48, 2.48]}, "guest_off_its_site_Å": 0.18, "largest_move_of_a_host_atom_Å": 0.3, "the_cell's_moment_μB": 0, "highest_filled_orbital": {"eV": 1.45, "percent_on_the_guest": 64}, "lowest_empty_orbital": {"eV": 2.89, "percent_on_the_guest": 1}}}}, "HSE06": {"moments_and_shares": "Hirshfeld's and Voronoi's, in our DFT code", "nearest_atoms_of_the_replaced_atom_Å": {"O": [2.18, 2.18, 2.18, 2.18, 2.19, 2.19]}, "by_charge": {"+2": {"nearest_atoms_Å": {"O": [2.03, 2.03]}, "guest_off_its_site_Å": 0.01, "largest_move_of_a_host_atom_Å": 0.18, "the_cell's_moment_μB": 0, "highest_filled_orbital": {"eV": -0.18, "percent_on_the_guest": 0}, "lowest_empty_orbital": {"eV": 1.67, "percent_on_the_guest": 30}}, "+1": {"nearest_atoms_Å": {"O": [2.04, 2.04, 2.04, 2.05, 2.23, 2.24]}, "guest_off_its_site_Å": 0.01, "largest_move_of_a_host_atom_Å": 0.15, "the_cell's_moment_μB": 1, "moment_on_the_guest_μB": 0.29, "highest_filled_orbital": {"eV": -0.02, "percent_on_the_guest": 19}, "lowest_empty_orbital": {"eV": 1.91, "percent_on_the_guest": 30}}, "0": {"nearest_atoms_Å": {"O": [2.19, 2.19, 2.19, 2.19, 2.2, 2.2]}, "guest_off_its_site_Å": 0.01, "largest_move_of_a_host_atom_Å": 0.03, "the_cell's_moment_μB": 2, "moment_on_the_guest_μB": 0.77, "highest_filled_orbital": {"eV": 0.18, "percent_on_the_guest": 23}, "lowest_empty_orbital": {"eV": 2.49, "percent_on_the_guest": 40}}, "-1": {"nearest_atoms_Å": {"O": [2.19, 2.2, 2.24, 2.25, 2.45, 2.45]}, "guest_off_its_site_Å": 0.03, "largest_move_of_a_host_atom_Å": 0.29, "the_cell's_moment_μB": 1, "moment_on_the_guest_μB": 0.51, "highest_filled_orbital": {"eV": 0.87, "percent_on_the_guest": 32}, "lowest_empty_orbital": {"eV": 3.01, "percent_on_the_guest": 51}}, "-2": {"nearest_atoms_Å": {"O": [2.38, 2.39, 2.39, 2.48, 2.49, 2.49]}, "guest_off_its_site_Å": 0.18, "largest_move_of_a_host_atom_Å": 0.29, "the_cell's_moment_μB": 0, "highest_filled_orbital": {"eV": 1.5, "percent_on_the_guest": 51}, "lowest_empty_orbital": {"eV": 4.2, "percent_on_the_guest": 1}}}}, "DD-RSH-CAM": {"moments_and_shares": "Hirshfeld's and Voronoi's, in our DFT code", "nearest_atoms_of_the_replaced_atom_Å": {"O": [2.18, 2.18, 2.18, 2.18, 2.19, 2.19]}, "by_charge": {"+2": {"nearest_atoms_Å": {"O": [2.0, 2.0, 2.0, 2.0, 2.39, 2.5]}, "guest_off_its_site_Å": 0.02, "largest_move_of_a_host_atom_Å": 0.32, "the_cell's_moment_μB": 0, "highest_filled_orbital": {"eV": -0.13, "percent_on_the_guest": 0}, "lowest_empty_orbital": {"eV": 3.78, "percent_on_the_guest": 9}}, "+1": {"nearest_atoms_Å": {"O": [2.03, 2.03, 2.03, 2.45, 2.45]}, "guest_off_its_site_Å": 0.03, "largest_move_of_a_host_atom_Å": 0.3, "the_cell's_moment_μB": 1, "moment_on_the_guest_μB": 0.07, "highest_filled_orbital": {"eV": 0.04, "percent_on_the_guest": 9}, "lowest_empty_orbital": {"eV": 3.89, "percent_on_the_guest": 11}}, "0": {"nearest_atoms_Å": {"O": [2.18, 2.18, 2.19, 2.19, 2.19, 2.19]}, "guest_off_its_site_Å": 0.01, "largest_move_of_a_host_atom_Å": 0.03, "the_cell's_moment_μB": 2, "moment_on_the_guest_μB": 0.8, "highest_filled_orbital": {"eV": 0.16, "percent_on_the_guest": 2}, "lowest_empty_orbital": {"eV": 4.22, "percent_on_the_guest": 41}}, "-1": {"nearest_atoms_Å": {"O": [2.18, 2.19, 2.24, 2.26, 2.45, 2.45]}, "guest_off_its_site_Å": 0.03, "largest_move_of_a_host_atom_Å": 0.29, "the_cell's_moment_μB": 1, "moment_on_the_guest_μB": 0.57, "highest_filled_orbital": {"eV": 0.98, "percent_on_the_guest": 25}, "lowest_empty_orbital": {"eV": 4.92, "percent_on_the_guest": 56}}, "-2": {"nearest_atoms_Å": {"O": [2.4, 2.4, 2.4, 2.49, 2.49, 2.5]}, "guest_off_its_site_Å": 0.16, "largest_move_of_a_host_atom_Å": 0.3, "the_cell's_moment_μB": 0, "highest_filled_orbital": {"eV": 1.46, "percent_on_the_guest": 44}, "lowest_empty_orbital": {"eV": 5.68, "percent_on_the_guest": 1}}}}}, "structure": {"host": {"relaxed_in": "r²SCAN", "relaxed_by": "our DFT code", "cell": {"a": 3.311, "c": 25.765}, "sites": [["Zn", "3a", 0, 0, 0], ["In", "3a", 0, 0, 0.2157], ["Ga", "3a", 0, 0, 0.4317], ["O", "3a", 0, 0, 0.0977], ["O", "3a", 0, 0, 0.3553], ["O", "3a", 0, 0, 0.5074], ["O", "3a", 0, 0, 0.9235]], "starting_structure": "a calculated one from the Materials Project"}, "defect_in_r²SCAN": {"supercell_vectors_Å": [[-4.966, -8.601, 0.0], [4.966, -8.601, 0.0], [-1.655, -4.779, 8.588]], "the_16_nearest_atoms_from_the_guest_by_charge_Å": {"+2": [["O", -0.01, 1.77, -1.04], ["O", -1.54, -0.88, -1.04], ["O", 0.01, -1.78, 1.04], ["O", 1.55, 0.88, 1.04], ["O", 1.54, -0.89, -1.04], ["O", -1.54, 0.89, 1.05], ["O", 0.0, 0.0, -3.13], ["In", 1.66, 2.88, -0.01], ["In", -1.66, 2.88, -0.01], ["In", -1.66, -2.88, -0.01], ["In", -3.33, 0.0, -0.02], ["In", 3.33, -0.01, -0.01], ["In", 1.67, -2.88, -0.01], ["Zn", 0.01, -1.89, 3.03], ["Zn", 1.64, 0.93, 3.04], ["Ga", 1.64, -0.95, -3.08]], "+1": [["O", 1.55, -0.9, -1.03], ["O", -1.55, 0.91, 1.03], ["O", -1.56, -0.9, -1.04], ["O", 1.56, 0.91, 1.03], ["O", 0.0, 1.95, -1.1], ["O", 0.0, -1.95, 1.1], ["O", -0.01, 0.03, -3.1], ["In", 3.31, 0.0, -0.01], ["In", -1.65, -2.87, 0.02], ["In", -3.32, 0.0, -0.02], ["In", 1.65, -2.88, 0.01], ["In", 1.65, 2.88, -0.02], ["In", -1.65, 2.89, -0.04], ["Zn", 1.64, 0.95, 3.03], ["Zn", -1.63, 0.95, 3.04], ["Ga", 1.63, -0.93, -3.05]], "0": [["O", 0.0, 1.92, -1.08], ["O", 0.0, -1.93, 1.06], ["O", 1.67, 0.96, 1.07], ["O", 1.67, -0.96, -1.08], ["O", -1.66, -0.96, -1.08], ["O", -1.68, 0.97, 1.06], ["O", 0.0, 0.0, -3.09], ["In", 1.65, 2.86, 0.0], ["In", 1.66, -2.86, -0.02], ["In", -1.66, -2.86, 0.0], ["In", 3.31, 0.0, -0.01], ["In", -1.66, 2.86, -0.01], ["In", -3.31, 0.0, -0.02], ["Zn", 0.0, -1.9, 3.02], ["Zn", -1.65, 0.95, 3.02], ["Zn", 1.65, 0.94, 3.03]], "-1": [["O", -1.68, 0.99, 1.02], ["O", 1.66, -0.97, -1.08], ["O", 1.72, 1.02, 1.06], ["O", -1.71, -1.0, -1.11], ["O", -0.01, -2.16, 1.13], ["O", 0.01, 2.14, -1.18], ["O", -0.01, 0.04, -3.07], ["In", 3.29, 0.01, -0.02], ["In", 1.63, -2.86, 0.0], ["In", -3.3, 0.0, -0.04], ["In", -1.64, -2.86, 0.0], ["In", -1.64, 2.87, -0.06], ["In", 1.64, 2.87, -0.03], ["Zn", -1.65, 0.96, 2.97], ["Ga", 1.63, -0.93, -3.03], ["Zn", 1.66, 0.97, 3.0]], "-2": [["O", -0.01, -2.18, 0.97], ["O", 1.89, 1.11, 0.98], ["O", -1.91, 1.1, 0.96], ["O", 0.0, 2.11, -1.29], ["O", 1.82, -1.05, -1.3], ["O", -1.83, -1.06, -1.29], ["O", 0.01, -0.01, -3.2], ["In", 3.28, 0.01, -0.17], ["In", 1.63, -2.85, -0.18], ["In", 1.64, 2.85, -0.17], ["In", -1.65, -2.85, -0.17], ["In", -3.29, 0.01, -0.18], ["In", -1.65, 2.85, -0.18], ["O", -0.02, 0.0, 3.41], ["Zn", -1.66, 0.96, 2.85], ["Zn", 1.66, 0.96, 2.87]]}}}, "notes": {"on all the methods": ["Charges from +2 to −4 were calculated, in a supercell of 63 atoms whose images lie 9.9 Å apart. There, at one mean-value k-point, away from Γ, VASP relaxed 57 defect structures with PBEsol, and then, with r²SCAN, the best at each charge that the defect held. A relaxation stops, often at its first step in the second functional, once it is predicted to gain under 4 meV more in the first or 8 meV in the second (16 after its first step), and that gain is counted. One that runs out of steps may have up to 50 meV left. The size correction (after Kumagai and Oba) uses a static permittivity of 9.4 to 13.0 by axis. Of the structures in PBEsol, 20 began from random distortions, at charges of +2, +1, 0, −1 and −2. Where PBEsol left other forms near the best there, the lowest few were relaxed in r²SCAN too. That stage found no clearly lower state that is counted.", "Only the nearest neighbours are listed, so longer bonds may be left out.", "Every value leaves out spin–orbit coupling, which in r²SCAN narrows the host's gap by 0.02 eV (1%).", "The host was relaxed with its symmetry kept. On a coarser k-mesh that both codes took, VASP's gap with the supercell's PAW files differs from our DFT code's in HSE06 by −0.051 eV (−1.7%), and in DD-RSH-CAM by −0.065 eV (−1.5%). The conduction-band bottom is set by our DFT code's gap, so depths below it from VASP's cells would change by as much against VASP's own.", "DD-RSH-CAM's share of exact exchange comes from the electronic permittivity in r²SCAN, and wasn't made self-consistent. Fitted to the screening in the random-phase approximation on r²SCAN's bands, its inverse range is 1.45 Å⁻¹.", "The search can still miss a lower structure. In 91 settled defects of a random sample, twelve further random starting structures at each charge that they held lowered the least energy at some Fermi level by over 0.1 eV in 11, in r²SCAN's first supercell. The median of those falls was 0.4 eV (17% of the gap), and the largest 1.9 eV. Counting unstable charges too, 27 of 424 states fell by over 0.1 eV. This record's values include no such further random structures.", "To scale any error here, 0.1 eV is 3.3% of this crystal's gap in HSE06. The tests and other runs of ours that the methods' notes cite mostly used earlier builds of the programs."], "on r²SCAN": ["Aligned by the mean electrostatic potential, HSE06's valence-band top lies 0.96 eV below r²SCAN's, and its conduction-band bottom 0.32 eV above r²SCAN's, whose gap is 1.76 eV with the supercell's settings. Unless it is said below, a deep level stays put while those edges move, so its depth changes by that edge's shift.", "With r²SCAN, VASP also relaxed the states that are stable or nearly so in a larger supercell, of 175 atoms whose images lie 12.8 Å apart, and corrected them likewise. That changed their energies by −0.09 eV at +2, −0.04 eV at +1, −0.02 eV at 0, 0.00 eV at −1 and −0.04 eV at −2. The results include those changes, while the structures and the relaxation that follows a capture are the first cell's. Any other charge takes the change of the nearest one that was repeated. Counting from the valence-band top, the first cell alone gave (+2/+1) at 0.53 eV; (+1/0) at 1.05 eV; (0/−1) at 2.09 eV; (−1/−2) at 2.97 eV.", "At a charge of −2, it has 6 O at 2.39 to 2.48 Å, where In had 6 O at 2.19 Å. At a charge of −1, with one unpaired electron and 47% of the atoms' spin on one Ag, it has 6 O at 2.20 to 2.45 Å, where In had 6 O at 2.19 Å. At a charge of 0, with two unpaired electrons and 38% of the atoms' spin on one Ag, it has 6 O at 2.20 Å, where In had 6 O at 2.19 Å. At a charge of +1, with one unpaired electron and 77% of the atoms' spin on one Ag and two O, it has 6 O at 2.07 to 2.24 Å, where In had 6 O at 2.19 Å. At a charge of +2, it has 6 O at 2.06 Å, where In had 6 O at 2.19 Å.", "These energies put the crystal 22 meV per atom above its competing phases of other formulas, which is within the functional's error, so it is taken as level with them, which narrows the chemical potentials' range or fixes them.", "At a charge of +1 the defect can capture an electron from the conduction-band bottom, which frees 1.95 eV. The atoms then move, by 1.6 amu^½ Å in mass-weighted distance, and give 0.82 eV to phonons, so the emission peaks at 1.13 eV. Of that relaxation, 0.30 eV is the correction for the cell's size, mostly for the ions' polarisation beyond it. The motion and its forces are only those within the cell. By the forces that set off that motion, the phonons' mean energy is 59 meV, and so the Huang–Rhys factor is 14. That makes the band 0.52 eV wide at half its height in the cold, and 0.58 eV at 300 K. The two states' parabolas cross 0.39 eV up, which is the classical barrier to capture without light. Any error in HSE06's gap passes into these energies. Stiff modes rule the phonons' mean energy, so the Huang–Rhys factor is a lower bound. This isn't the light of a transition within Ag's own d or f shells, which wasn't calculated. In our tests of an earlier version of this method in GaN, emission peaks were 0.15 to 0.9 eV too low, or 4 to 26% of its gap.", "Where Ag has a partly filled d or f shell, its levels are less sure, since r²SCAN misplaces such a shell. That near the conduction-band bottom, and at so high a charge, (−1/−2) may not lie in the gap at all, given the error of the correction for the cell's size.", "O₂ is taken as no richer than at 1000 K and 1 bar, and all else is at 0 K.", "The level (+2/+1) lies inside r²SCAN's own valence band, and would leave the gap if it moved with that edge to HSE06's. The level (−1/−2) lies inside r²SCAN's own conduction band, and would leave the gap if it moved with that edge to HSE06's. HSE06 often makes so wide a gap too narrow, by a few tenths of an eV or, in the widest, by over 2 eV, so levels may lie further from one edge or both than is given, and one just inside the true gap may be missed. The edges' error also passes into the formation energies of charged states, and of those with a shallow or localised carrier.", "The chemical potentials rest on energies at 0 K in r²SCAN, by our DFT code, of the elements, the host and any competing phases, each relaxed within its symmetry and searched for lower magnetic states in small cells. Those phases were picked from lists of known and predicted crystals by earlier calculations and learned potentials' estimates, so one may have been missed. Unmeasured cells that seem to be only the host with a little of the guest weren't counted."], "on HSE06": ["Our DFT code then relaxed the perfect cell and seven of the defect's structures in HSE06, on the same lattice. The perfect cell's atoms moved by up to 0.01 Å, which gained 0.02 eV, and the defect's structures were given the same moves beforehand. The valence-band top and the gap of 3.06 eV are HSE06's by our DFT code for the crystal's own cell, whose atoms were relaxed likewise, but on a k-mesh and with its symmetry kept. That widened the gap by 0.03 eV.", "At each structure's end our DFT code searched for a lower electronic state, with the net spin free. The atoms were held in that search, so it can miss a state that is lower only once they have moved. For the states that count it found none more than 0.03 eV lower.", "At a charge of +2 the defect was also relaxed from the structure and spin that it has in DD-RSH-CAM, which gave no clearly lower state that it holds tightly. At a charge of +1 the defect was also relaxed from the structure and spin that it has in DD-RSH-CAM, which gave no clearly lower state that it holds tightly.", "With r²SCAN, VASP also relaxed the states that are stable or nearly so in a larger supercell, of 175 atoms whose images lie 12.8 Å apart, and corrected them likewise. That changed their energies by −0.09 eV at +2, −0.04 eV at +1, −0.02 eV at 0, 0.00 eV at −1 and −0.04 eV at −2. HSE06 wasn't run in that cell, and its energies at those charges are given the same changes. Any other charge takes the change of the nearest one that was repeated.", "As the Fermi level rises through the gap, the defect's charge goes from +2 to +1, then 0, then −1, then −2. (+2/+1) lies 0.30 eV above the valence-band top and 2.75 eV below the conduction-band bottom. (+1/0) lies 0.80 eV above the valence-band top and 2.26 eV below the conduction-band bottom. (0/−1) lies 1.81 eV above the valence-band top and 1.24 eV below the conduction-band bottom. (−1/−2) lies 2.73 eV above the valence-band top and 0.33 eV below the conduction-band bottom.", "Counting from the valence-band top, the study from r²SCAN's energies, in HSE06's gap of 3.03 eV on r²SCAN's structure, has (+2/+1) at 0.58 eV; (+1/0) at 1.07 eV; (0/−1) at 2.11 eV; (−1/−2) at 2.93 eV.", "At a charge of −2, it has 6 O at 2.38 to 2.49 Å, where In had 6 O at 2.18 Å. At a charge of −1, with one unpaired electron and 50% of the atoms' spin on one Ag, it has 6 O at 2.19 to 2.45 Å, where In had 6 O at 2.18 Å. At a charge of 0, with two unpaired electrons and 38% of the atoms' spin on one Ag, it has 6 O at 2.19 Å, where In had 6 O at 2.18 Å. At a charge of +1, with one unpaired electron and 79% of the atoms' spin on one Ag and two O, it has 6 O at 2.04 to 2.24 Å, where In had 6 O at 2.18 Å.", "The defect's own relaxation in HSE06 gained 0.08 eV at +2, 0.03 eV at +1, 0.01 eV at 0, 0.02 eV at −1 and 0.02 eV at −2.", "At a charge of −1 the defect can capture a hole from the valence-band top, which frees 1.81 eV. The atoms then move, by 2.1 amu^½ Å in mass-weighted distance, and give 0.91 eV to phonons, so the emission peaks at 0.91 eV. Of that relaxation, 0.31 eV is the correction for the cell's size, mostly for the ions' polarisation beyond it. The motion and its forces are only those within the cell. By the forces that set off that motion, the phonons' mean energy is 42 meV, and so the Huang–Rhys factor is 21. That makes the band 0.46 eV wide at half its height in the cold, and 0.56 eV at 300 K. The two states' parabolas cross 0.23 eV up, which is the classical barrier to capture without light. Any error in HSE06's gap passes into these energies. Stiff modes rule the phonons' mean energy, so the Huang–Rhys factor is a lower bound. This isn't the light of a transition within Ag's own d or f shells, which wasn't calculated. This hybrid's light, as it's calculated here, wasn't checked against measurement.", "Where Ag has a partly filled d or f shell, its levels are less sure, since its starting structures and spins come from semilocal functionals, and a hybrid too can misplace such a shell.", "HSE06 often makes so wide a gap too narrow, by a few tenths of an eV or, in the widest, by over 2 eV, so levels may lie further from one edge or both than is given, and one just inside the true gap may be missed."], "on DD-RSH-CAM": ["Our DFT code then relaxed the perfect cell and seven of the defect's structures in DD-RSH-CAM, on the same lattice. The perfect cell's atoms moved by up to 0.02 Å, which gained 0.06 eV, and the defect's structures were given the same moves beforehand. The valence-band top and the gap of 4.49 eV are DD-RSH-CAM's by our DFT code for the crystal's own cell, whose atoms were relaxed likewise, but on a k-mesh and with its symmetry kept. That widened the gap by 0.06 eV. DD-RSH-CAM's share of exact exchange falls from 100% at short range to 24% at long range, which is the inverse of the crystal's electronic permittivity, and is half way between at 0.3 Å.", "At each structure's end our DFT code searched for a lower electronic state, with the net spin free. The atoms were held in that search, so it can miss a state that is lower only once they have moved. At a charge of +2 the state that counts is that search's, with opposed moments and no net spin, and lies 0.53 eV below the state with no net spin from which the search began, which is part of its gain on relaxing.", "At a charge of +2 the defect was also relaxed from the structure and spin that it has in HSE06, which gave no clearly lower state that it holds tightly. At a charge of +1 the defect was also relaxed from the structure and spin that it has in HSE06, which gave no clearly lower state that it holds tightly.", "With r²SCAN, VASP also relaxed the states that are stable or nearly so in a larger supercell, of 175 atoms whose images lie 12.8 Å apart, and corrected them likewise. That changed their energies by −0.09 eV at +2, −0.04 eV at +1, −0.02 eV at 0, 0.00 eV at −1 and −0.04 eV at −2. DD-RSH-CAM wasn't run in that cell, and its energies at those charges are given the same changes. Any other charge takes the change of the nearest one that was repeated.", "Counting from the valence-band top, the study from r²SCAN's energies, in HSE06's gap of 3.0 eV, has (+2/+1) at 0.58 eV; (+1/0) at 1.07 eV; (0/−1) at 2.11 eV; (−1/−2) at 2.93 eV. That puts (+2/+1) 2.44 eV, (+1/0) 1.95 eV, (0/−1) 0.92 eV and (−1/−2) 0.10 eV below HSE06's conduction-band bottom.", "At a charge of −2, it has 6 O at 2.40 to 2.50 Å, where In had 6 O at 2.18 Å. At a charge of −1, with one unpaired electron and 54% of the atoms' spin on one Ag, it has 6 O at 2.18 to 2.45 Å, where In had 6 O at 2.18 Å. At a charge of 0, with two unpaired electrons and 39% of the atoms' spin on one Ag, it has 6 O at 2.19 Å, where In had 6 O at 2.18 Å. At a charge of +2, it has 5 O at 2.00 to 2.39 Å, where In had 6 O at 2.18 Å (of which 1 O is now 2.50 Å away).", "The defect's own relaxation in DD-RSH-CAM gained 0.67 eV at +2, 0.23 eV at +1, 0.01 eV at 0, 0.01 eV at −1 and 0.02 eV at −2.", "Of that relaxation, 0.31 eV is the correction for the cell's size, mostly for the ions' polarisation beyond it. The motion and its forces are only those within the cell. By the forces that set off that motion, the phonons' mean energy is 43 meV, and so the Huang–Rhys factor is 21. That makes the band 0.47 eV wide at half its height in the cold, and 0.57 eV at 300 K. The two states' parabolas cross 0.83 eV up, which is the classical barrier to capture without light. Any error in DD-RSH-CAM's gap passes into these energies. Stiff modes rule the phonons' mean energy, so the Huang–Rhys factor is a lower bound. This isn't the light of a transition within Ag's own d or f shells, which wasn't calculated. This hybrid's light, as it's calculated here, wasn't checked against measurement.", "Where Ag has a partly filled d or f shell, its levels are less sure, since its starting structures and spins come from semilocal functionals, and a hybrid too can misplace such a shell.", "The charge +1 is stable by only 0.10 eV, which is within this method's error, so it may not be stable at all. In our tests on oxides of Zn, Cd or main-group metals, DD-RSH-CAM's gap was usually wider than the measured one, in nine of them by 0.7 eV on average. So this gap may be too wide, and levels may lie nearer one edge or both than is given.", "The search can miss holes that are trapped on separate anions, and the hybrid was given a further start for them only where its notes say so, on one choice of atoms. So a state with several holes may lie lower than any here, by some tenths of an eV or more, which would move or add levels on the valence band's side."]}, "run_times": ["HSE06 single point, with a search for lower states, in our DFT code (63 atoms): 171 s on 8 vCPUs (AMD EPYC).", "HSE06 relaxation, with a search for lower states, in our DFT code (63 atoms): 124 s on 8 vCPUs (AMD EPYC).", "HSE06 band edges of the host in our DFT code (7 atoms): 11 s on 16 vCPUs (AMD EPYC).", "HSE06 relaxation of the host's own cell in our DFT code (7 atoms): 36 s on 8 vCPUs (AMD EPYC).", "HSE06 band edges of the host in our DFT code (7 atoms): 19 s on 8 vCPUs (AMD EPYC).", "HSE06 relaxation, with a search for lower states, in our DFT code, 7 runs (63 atoms): 16 to 39 s each on one H200.", "DD-RSH-CAM single point, with a search for lower states, in our DFT code (63 atoms): 296 s on 8 vCPUs (AMD EPYC).", "DD-RSH-CAM relaxation, with a search for lower states, in our DFT code (63 atoms): 214 s on 8 vCPUs (AMD EPYC).", "DD-RSH-CAM band edges of the host in our DFT code (7 atoms): 19 s on 16 vCPUs (AMD EPYC).", "DD-RSH-CAM relaxation of the host's own cell in our DFT code (7 atoms): 60 s on 8 vCPUs (AMD EPYC).", "DD-RSH-CAM band edges of the host in our DFT code (7 atoms): 63 s on 8 vCPUs (Intel Xeon).", "DD-RSH-CAM relaxation, with a search for lower states, in our DFT code, 7 runs (63 atoms): 29 to 171 s each on one H200.", "HSE06 single point, with a search for lower states, in our DFT code (63 atoms): 21 s on one H200.", "DD-RSH-CAM single point, with a search for lower states, in our DFT code (63 atoms): 27 s on one H200.", "HSE06 single point of a reference in our DFT code, 2 runs (1 atoms): 16 to 26 s each on 8 vCPUs (AMD EPYC).", "r²SCAN single point, with a search for lower states, in our DFT code, 6 runs (63 atoms): 30 to 102 s each on 8 vCPUs (AMD EPYC, Intel Xeon).", "r²SCAN single point of a reference in our DFT code, 2 runs (1 atoms): 4 s each on 8 vCPUs (AMD EPYC).", "G₀W₀ of the host in our DFT code (7 atoms): 39 s on 16 vCPUs (AMD EPYC).", "G₀W₀ of a doped supercell in our DFT code, 2 runs (63 atoms): 35 to 95 s each on 16 vCPUs (AMD EPYC)."]}